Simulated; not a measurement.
{"formula": "ScAm2TaO7", "space_group": "Imma", "property": "relaxed structure and formation energy", "method": {"name": "r²SCAN", "program": "dft", "known_error": "On compounds of Pa to Cm in our tests, with or without rVV10, it missed over 50 measured formation enthalpies by 0.07 to 0.08 eV per atom and 147 volumes by 2.2% on average."}, "notes": ["DFT took every step of the relaxation. No distortion of lower symmetry was looked for, except any that an order of spins or orbitals brings, so the crystal may be unstable against one.", "The values with spin–orbit coupling rest on a further run, with no atom moved and the spins started along c. All the others leave it out. With Pa to Cm we haven't tested the coupling's effect on the formation energy against measurement, and it can differ much between functionals and between programs.", "The hull is built from a list of measured and predicted phases of these elements, in the same method. Most of those were relaxed by a learned potential and then loosely by DFT, which in a few left the potential's cell as it was.", "In our tests the cohesive energies of 22 transition metals missed by 0.4 eV per atom on average, and a compound carries its elements' errors in proportion.", "In our tests the cohesive energies of Th to Cm missed by up to 1 eV per atom.", "The density takes Am's mass number as 243.", "A label such as Am1 counts that element's sites, in the structure's order.", "Our list of phases has no other structure of this formula, so none was compared.", "Nearly all the compounds of Am from which the hull is built are copies of like elements' compounds, so a missing competing phase is likelier than usual.", "A partly filled 5f shell has several states in r²SCAN, and a calculation can end in one that is up to 0.1 eV per atom above the lowest, with another gap and another ranking of the magnetic orders. In our tests against measurement, r²SCAN bound trivalent americium too weakly, by about 0.8 eV for each Am atom, and tetravalent by 0.4. So it can make americium divalent where it really isn't.", "The moments on americium are the spins alone, without the orbital moment. In trivalent americium, the usual kind, the orbital moment cancels the spin, so americium may really have no moment.", "Americium has no stable isotope, so this crystal is radioactive.", "Its two gaps alone don't show whether spin–orbit coupling has inverted the bands.", "r²SCAN can choose the wrong magnetic order, or give one to a crystal that really has none."], "structure": {"cell": {"a": 7.368, "b": 7.509, "c": 10.513}, "sites": [["Sc", "4c", 0.25, 0.25, 0.25], ["Am", "4a", 0, 0, 0], ["Am", "4d", 0.25, 0.25, 0.75], ["Ta", "4b", 0, 0, 0.5], ["O", "4e", 0, 0.25, 0.1521], ["O", "4e", 0, 0.25, 0.5648], ["O", "4e", 0, 0.25, 0.8712], ["O", "16j", 0.1976, 0.0351, 0.3753]], "relaxed_in": "r²SCAN", "before_relaxation": {"source": "a guess, made by putting other elements into another crystal's structure, with its cell estimated from like compounds, by learned potentials and a fit to DFT's volumes", "space_group": "Imma", "cell": {"a": 7.379, "b": 7.485, "c": 10.504}, "sites": [["Sc", "4c", 0.25, 0.25, 0.25], ["Am", "4a", 0, 0, 0], ["Am", "4d", 0.25, 0.25, 0.75], ["Ta", "4b", 0, 0, 0.5], ["O", "4e", 0, 0.25, 0.1527], ["O", "4e", 0, 0.25, 0.5665], ["O", "4e", 0, 0.25, 0.8717], ["O", "16j", 0.1985, 0.0327, 0.3747]]}}, "values": {"formation_energy_eV_per_atom": -3.427, "energy_above_hull_meV_per_atom": 0, "cohesive_energy_eV_per_atom": 6.74, "band_gap_eV": 0.29, "gap_is_direct": false, "least_direct_gap_eV": 0.33, "density_g_per_cm3": 9.41, "volume_Å3_per_atom": 13.22, "magnetic_order": "ferromagnetic", "kind_of_order_is_decided_in_this_method": true, "net_moment_μB_per_formula_unit": 12.0, "formation_energy_with_spin_orbit_eV_per_atom": -3.446, "band_gap_with_spin_orbit_eV": 0.29, "dimensions_of_bonding": 3, "is_polar": false, "nearest_neighbours_Å": {"Ta–O": 1.98, "Sc–O": 2.11, "Am–O": 2.24}, "neighbours": {"Sc": "6 O (2 at 2.11 and 4 at 2.12 Å) [ScO₆ octahedron, angles 81 to 99°]", "Am1": "8 O (2 at 2.31, 2 at 2.47 and 4 at 2.60 Å) [distorted AmO₈ cube]", "Am2": "8 O (2 at 2.24, 4 at 2.54 and 2 at 2.68 Å, the nearest two 180° apart)", "Ta": "6 O (4 at 1.98 and 2 at 2.00 Å) [TaO₆ octahedron, angles 84 to 96°]", "O1": "2 Sc at 2.11 Å (122° apart) and 2 Am at 2.47 Å", "O2": "2 Ta at 2.00 Å (140° apart) and 2 Am at 2.68 Å", "O3": "4 Am (2 at 2.24 and 2 at 2.31 Å)", "O4": "1 Ta at 1.98 Å, 1 Sc at 2.12 Å (Ta–O–Sc 130°) and 2 Am at 2.54 and 2.60 Å"}, "shortest_distances_of_other_pairs_Å": {"Sc–Sc": 3.68, "Am–Am": 3.68, "Am–Ta": 3.68, "Sc–Am": 3.72, "Sc–Ta": 3.72, "Ta–Ta": 3.75}, "lowest_mixture_of_other_formulas": [{"formula": "Am3TaO7", "space_group": "Cmcm", "share_of_atoms": 0.5, "formation_energy_eV_per_atom": -3.294, "structure_is_by_analogy": true}, {"formula": "AmTaO4", "space_group": "P2_1/c", "share_of_atoms": 0.273, "formation_energy_eV_per_atom": -3.281, "structure_is_by_analogy": true}, {"formula": "Sc2O3", "space_group": "Ia-3", "share_of_atoms": 0.227, "formation_energy_eV_per_atom": -3.857, "structure_is_from": "the Materials Project"}], "energy_above_that_mixture_meV_per_atom": -9}, "notes_on_the_results": {"notes": ["Through its 6 O, Sc shares edges with 6 Am, and corners with 2 Sc (Sc–O–Sc 122°) and 4 Ta. Through its 8 O, Am1 shares edges with 4 Sc, 6 Am and 2 Ta. Through its 8 O, Am2 shares edges with 2 Sc, 6 Am and 4 Ta. Through its 6 O, Ta shares edges with 6 Am, and corners with 4 Sc and 2 Ta (Ta–O–Ta 140°).", "The formation energy is relative to hcp Sc (ferromagnetic in r²SCAN, unlike the real metal; the moments lower that metal by about 40 meV per Sc atom), distorted double hcp Am (antiferromagnetic in r²SCAN, unlike the real metal), bcc Ta and O₂ molecules.", "The relaxed crystal is itself among the listed phases, one built by analogy with a form of Sm₂ScTaO₇.", "The band gap is indirect, from Γ to the zone-boundary point k = (0.5, 0, 0.5). Both edges of the gap belong to the majority spin. The least direct gap within one spin lies at Γ. r²SCAN puts the filled 5f levels of americium too high and the empty ones too low, so the real gap may be much wider than r²SCAN's, as it was by 1.5 to 2 eV in our tests of three dioxides. Here k is in the reciprocal axes of the conventional cell."]}, "run_times": {"relaxation_and_ground_state": ["r²SCAN single point, 3 runs (22 atoms, spin-polarised): from 56 s (3×3×3 k-mesh) to 75 s (4×4×4 k-mesh, light settings) on 4 vCPUs (Intel Xeon), summing to 3.2 min.", "r²SCAN single point, 16 runs (spin-polarised): from 20 s (22 atoms, 72 k-points, light settings) to 2.7 min (44 atoms, 64 k-points) on 16 vCPUs (Intel Xeon), summing to 16 min.", "r²SCAN relaxation, 2 runs (22 atoms, spin-polarised): 2.0 min (4×4×4 k-mesh, 6 steps) and 2.6 min (128 k-points, 4 steps) on 16 vCPUs (Intel Xeon).", "r²SCAN single point with band energies, 3 runs (22 atoms, spin-polarised): from 22 s (48 k-points, bands at 12 k-points) to 1.8 min (128 k-points, bands at 20 k-points) on 16 vCPUs (Intel Xeon), summing to 3.4 min.", "r²SCAN+SOC single point with band energies, 2 runs (22 atoms, 48 k-points): 4.3 min (bands at 12 k-points) and 14 min (with a search for the band edges over many further k-points) on 16 vCPUs (Intel Xeon).", "Together these used 11 vCPU-hours."]}}